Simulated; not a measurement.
{"formula": "Li2La2Ti3O10", "space_group": "I4/mmm", "property": "Seebeck coefficient against doping and temperature", "of": {"carriers": "holes"}, "method": {"name": "Boltzmann equation at a constant relaxation time, on r²SCAN's bands with spin–orbit coupling", "program": "The DFT code and BoltzTraP2 26.3.1", "known_error": "In our only tests with gaps over 1 eV in r²SCAN, on three oxides and TiCoSb, whose gaps reach 2.2 eV, it fell short of all 14 measured coefficients, typically by a third. Our checks add no k-points between the lines that a note describes, so a value can occasionally be off by several times what they show, above all where many bands cross near an edge, as in a supercell."}, "notes": ["Each mass is that of one parabolic band with as many holes and the same conductivity or Seebeck coefficient.", "The values without an axis are for grains of all orientations side by side.", "While one sign of carrier conducts, the coefficient depends on how the relaxation time changes with energy, and not on its length. The second set of values has scattering in proportion to the density of states, which in doped crystals missed measurements by more, nearly always falling short, and sometimes had the wrong sign.", "Doping only moves the Fermi level in the static crystal's bands, which is crude at 10²¹ per cm³. Phonon drag and polarons are left out, and whether the crystal can be so doped or so heated isn't calculated.", "The remaining notes are on the crystal's structure and ground state.", "The gap in r²SCAN is typically 20 to 30% too narrow, by our tests."], "caution": "Some of these results are doubtful; see the notes after them.", "values": {"net_doping_per_cm3": [1e+18, 1e+19, 1e+20, 1e+21], "seebeck_coefficient_microvolt_per_K": {"300 K": [761, 563, 368, 185], "600 K": [833, 635, 437, 239], "900 K": [863, 665, 466, 268]}, "seebeck_coefficient_with_scattering_by_density_of_states_microvolt_per_K": {"300 K": [674, 477, 287, 146], "600 K": [807, 609, 412, 226], "900 K": [850, 651, 453, 258]}, "seebeck_coefficient_by_axis_microvolt_per_K": {"a": {"300 K": [763, 565, 369, 185], "600 K": [835, 637, 438, 241], "900 K": [864, 666, 467, 268]}, "c": {"300 K": [738, 540, 348, 175], "600 K": [802, 603, 405, 206], "900 K": [842, 644, 446, 248]}}, "conductivity_over_relaxation_time_1e18_per_ohm_m_s": {"300 K": [0.0098, 0.098, 0.97, 9.4], "600 K": [0.009, 0.09, 0.89, 8.8], "900 K": [0.0083, 0.083, 0.83, 8.2]}, "conductivity_over_relaxation_time_by_axis_1e18_per_ohm_m_s": {"a": {"300 K": [0.014, 0.14, 1.4, 13], "600 K": [0.013, 0.13, 1.3, 12], "900 K": [0.012, 0.12, 1.2, 12]}, "c": {"300 K": [0.002, 0.02, 0.2, 1.8], "600 K": [0.0015, 0.015, 0.15, 1.4], "900 K": [0.0012, 0.012, 0.12, 1.1]}}, "fermi_level_below_the_valence_band_top_eV": {"300 K": [-0.15, -0.09, -0.03, 0.04], "600 K": [-0.37, -0.25, -0.13, 0.0], "900 K": [-0.61, -0.43, -0.25, -0.06]}, "conductivity_mass_in_electron_masses": {"300 K": [2.9, 2.9, 2.9, 3.0], "600 K": [3.1, 3.1, 3.2, 3.2], "900 K": [3.4, 3.4, 3.4, 3.4]}, "seebeck_mass_in_electron_masses": {"300 K": [8.0, 8.0, 8.1, 8.4], "600 K": [6.9, 6.9, 6.9, 6.7], "900 K": [5.8, 5.8, 5.8, 5.6]}, "highest_power_factor_over_relaxation_time_1e10_W_per_m_K2_s": {"300 K": 32, "600 K": 50, "900 K": 59}, "doping_at_that_power_factor_per_cm3": {"300 K": 1e+21, "600 K": 1e+21, "900 K": 1e+21}, "seebeck_coefficient_at_that_power_factor_microvolt_per_K": {"300 K": 185, "600 K": 239, "900 K": 268}, "gap_of_these_bands_eV": 2.57}, "structure": {"cell": {"a": 3.851, "c": 26.351}, "sites": [["Li", "4d", 0, 0.5, 0.25], ["La", "4e", 0, 0, 0.4183], ["Ti", "2a", 0, 0, 0], ["Ti", "4e", 0, 0, 0.1591], ["O", "4c", 0, 0.5, 0], ["O", "4e", 0, 0, 0.0731], ["O", "4e", 0, 0, 0.2261], ["O", "8g", 0, 0.5, 0.144]], "relaxed_in": "r²SCAN", "starting_structure": "a calculated one from the Materials Project"}, "ground_state": {"method": "r²SCAN", "program": "dft", "energy_above_hull_meV_per_atom": 15, "magnetic_order": "none"}, "notes_on_the_results": {"notes": ["The bands have a gap of 2.57 eV, against a gap of 2.57 eV without spin–orbit coupling. r²SCAN puts empty f bands too low and filled ones too high, so these results would be unreliable if the narrow f bands of La lay near a band edge, which this calculation doesn't tell.", "The sums count the calculated bands' states within 1.2 eV of the band edges, with BoltzTraP2's limit on the Fermi function's argument (fd._FD_XMAX) set to 60. For the second set, our script finds the mean squared velocity at each energy in bins of 0.005 meV, on up to eight randomly shifted k-meshes.", "BoltzTraP2 interpolated the bands from 514 k-points that symmetry leaves distinct, and misses further points near the edges by about 1 meV. The crystal's lattice planes lie up to 13.2 Å apart, so each k-point near a band edge was put on a line of 16 across the zone, at right angles to those planes. As a check, the sums were repeated with lines of half as many, and with a Fourier series that is smoother from one line to the next, each time with other random shifts. That changes the given tables of Seebeck coefficients and conductivities by 2% or less, with a coefficient's size taken as at least 86 μV/K and at most 500.", "The highest power factor is sought among the dopings of 10¹⁷ to 10²¹ per cm³ that give the coefficient the carriers' own sign, and leave the Fermi level within 0.5 eV of the gap. At 300, 600 and 900 K it is still rising at one of those limits."]}, "run_times": {"this_property": ["r²SCAN+SOC single point with band energies, 3 runs (17 atoms, 49 k-points): from 14 s (bands at 30 k-points) to 23 s (bands at 107 k-points) on 16 vCPUs, summing to 56 s.", "r²SCAN+SOC single point with band energies, 2 runs (17 atoms, 49 k-points): 72 s (bands at 185 k-points) and 80 s (bands at 184 k-points) on 16 vCPUs (Intel Xeon).", "BoltzTraP2, band interpolation and Boltzmann transport, 3 runs (17 atoms, 15 bands): from 18 s (282 irreducible k-points) to 47 s (514 irreducible k-points) on 4 vCPUs (AMD EPYC), summing to 95 s.", "Together these used 62 vCPU-minutes."]}}